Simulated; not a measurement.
{"formula": "CaF2", "space_group": "P4_2/mnm", "property": "infrared spectrum", "method": {"name": "r²SCAN, from the harmonic vibrations at Γ and the Born charges", "program": "dft", "known_error": "In our tests of r²SCAN on 200 measured infrared and Raman lines of 41 crystals, half of the frequencies were within 1.6% and nine in ten within 7%, soft ones worst, but no intensity was compared with a measurement."}, "notes": ["By symmetry, the optical modes are A1g + B1g + B2g + Eg, seen in Raman spectra alone; A2u + 3Eu, seen in infrared spectra alone; and A2g + 2B1u, seen in neither.", "Only a few kinds of bond are examined in naming a mode's motion, so it may also stretch others.", "The lines are at their harmonic, transverse frequencies. Stability away from Γ wasn't calculated. Intensities are areas, averaged over directions and for a mole of the formula as it's written. A relative one has the largest as 100, and is null where symmetry forbids the line. Brackets give the direction of the field that is absorbed. Only the main shares of the kinetic energy are given.", "The remaining notes are on the crystal's structure and ground state.", "The gap of a halide in r²SCAN is typically 25 to 35% too narrow, by our tests."], "values": {"infrared_active_lines": 4, "strongest_line_cm-1": 354, "its_intensity_km_per_mol": 405, "total_intensity_km_per_mol": 827, "highest_polar_longitudinal_frequency_cm-1": 504, "lines": [{"frequency_cm-1": 40, "symmetry": "B1g", "relative_intensity": null, "raman_active": true, "kinetic_energy": "F 100%"}, {"frequency_cm-1": 130, "symmetry": "B1u", "relative_intensity": null, "raman_active": false, "kinetic_energy": "Ca 61%, F 39%"}, {"frequency_cm-1": 140, "symmetry": "Eu (⊥ c)", "relative_intensity": 28, "raman_active": false, "kinetic_energy": "F 76%, Ca 24%"}, {"frequency_cm-1": 208, "symmetry": "A2g", "relative_intensity": null, "raman_active": false, "kinetic_energy": "F 100%"}, {"frequency_cm-1": 268, "symmetry": "Eg", "relative_intensity": null, "raman_active": true, "kinetic_energy": "F 100%"}, {"frequency_cm-1": 290, "symmetry": "Eu (⊥ c)", "relative_intensity": 1, "raman_active": false, "kinetic_energy": "Ca 97%"}, {"frequency_cm-1": 314, "symmetry": "A2u (∥ c)", "relative_intensity": 75, "raman_active": false, "kinetic_energy": "F 51%, Ca 49%", "motion": "stretches Ca–F"}, {"frequency_cm-1": 327, "symmetry": "B1u", "relative_intensity": null, "raman_active": false, "kinetic_energy": "F 61%, Ca 39%", "motion": "stretches Ca–F"}, {"frequency_cm-1": 354, "symmetry": "Eu (⊥ c)", "relative_intensity": 100, "raman_active": false, "kinetic_energy": "F 72%, Ca 28%", "motion": "stretches Ca–F"}, {"frequency_cm-1": 358, "symmetry": "A1g", "relative_intensity": null, "raman_active": true, "kinetic_energy": "F 100%", "motion": "stretches Ca–F"}, {"frequency_cm-1": 435, "symmetry": "B2g", "relative_intensity": null, "raman_active": true, "kinetic_energy": "F 100%", "motion": "stretches Ca–F"}]}, "measured": ["Measured on CaF2 (cubic, Fm-3m): zone-centre LO phonon 482 cm⁻¹ (298 K).", "Measured on CaF2 (fluorite, Fm-3m): zone-centre LO phonon 472 cm⁻¹ (80 K).", "Measured on CaF2 (Fm-3m): zone-centre LO phonon 479 cm⁻¹."], "structure": {"cell": {"a": 5.165, "c": 3.561}, "sites": [["Ca", "2a", 0, 0, 0], ["F", "4f", 0.3075, 0.3075, 0]], "relaxed_in": "r²SCAN", "starting_structure": "a calculated one from the Open Quantum Materials Database"}, "ground_state": {"method": "r²SCAN", "program": "dft", "energy_above_hull_meV_per_atom": 83, "magnetic_order": "none"}, "notes_on_the_results": {"notes": ["The Born charges, as means over directions and each element's atoms, are 2.31 for Ca and −1.15 for F. A line's dipole needn't follow from the mean Born charges, since their principal values run from −1.46 to −0.77 for F.", "The remaining notes are on the crystal's structure and ground state.", "The crystal's relaxation began in space group Pnnm with 6 atoms in the primitive cell, and ended within 0.03 Å of the higher symmetry of space group P4_2/mnm.", "The crystal lies 83 meV per atom above another structure of this formula, a measured one (COD 2300449) in space group Fm-3m."]}, "run_times": {"this_property": ["r²SCAN DFPT Γ-point phonons, permittivity and Born charges with their ground state (6 atoms, 120 k-points, further k-points of its own for the field's response): 16 s on 16 vCPUs (Intel Xeon)."]}}